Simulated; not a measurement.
{"formula": "InOBr", "space_group": "Pmmn", "property": "band gap", "method": {"name": "HSE06, without phonons or spin–orbit coupling, but for the values that name the coupling", "program": "dft", "known_error": "In our tests on 31 oxides and halides of Zn, Cd, Ga, In, Ge, Sn or Sb, HSE06's gap was nearly always narrower than the measured one, by 0.55 eV on average."}, "notes": ["The change that spin–orbit coupling makes to the gap is from HSE06 made self-consistent with it.", "Coordinates of k are in the reciprocal axes of the conventional cell."], "caution": "The crystal's structure or ground state is in some doubt; see the notes after the results.", "structure": {"origin_choice": 2, "cell": {"a": 3.632, "b": 4.054, "c": 8.656}, "sites": [["In", "2a", 0.25, 0.25, 0.1145], ["O", "2b", 0.25, 0.75, 0.0379], ["Br", "2b", 0.25, 0.75, 0.66]], "relaxed_in": "r²SCAN+rVV10", "starting_structure": "a calculated one from the Alexandria database"}, "values": {"band_gap_eV": 3.32, "gap_type": "indirect", "valence_top_at": "zone-boundary point k = (0, 0, 0.5)", "conduction_bottom_at": "Γ", "least_direct_gap_eV": 3.51, "least_direct_gap_at": "Γ", "band_gap_with_spin_orbit_eV": 3.23, "least_direct_gap_with_spin_orbit_eV": 3.38}, "ground_state": {"method": "r²SCAN+rVV10", "program": "dft", "energy_above_hull_meV_per_atom": 0, "band_gap_eV": 2.69, "magnetic_order": "none"}, "notes_on_the_results": {"notes": ["The remaining notes are on the crystal's structure and ground state.", "The crystal's relaxation moved far from the starting structure.", "The crystal's relaxation began in space group P-1 with 6 atoms in the primitive cell, and ended within 0.03 Å of the higher symmetry of space group Pmmn."]}, "run_times": {"this_property": ["HSE06 single point with band energies (6 atoms, 72 k-points, bands at 7 k-points): 11 s on 16 vCPUs (Intel Xeon).", "r²SCAN+SOC single point with band energies (6 atoms, 48 k-points, with a search for the band edges over many further k-points): 8 s on 16 vCPUs (Intel Xeon).", "HSE06+SOC single point (6 atoms, 72 k-points): 85 s on 16 vCPUs (Intel Xeon).", "r²SCAN single point, 2 runs (6 atoms): 5 s (72 k-points) and 28 s (294 k-points) on 4 vCPUs (Intel Xeon).", "r²SCAN single point with band energies, 2 runs (6 atoms, 72 k-points): 8 s (bands at 42 k-points) and 18 s (bands at 233 k-points) on 4 vCPUs (Intel Xeon).", "Together these used 32 vCPU-minutes."]}}